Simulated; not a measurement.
{"material": "Pmmn Ag₃Sn(100) on Fm-3m Au(111)", "family": "joints between two conductors", "design": {"substrate": "Au", "film": "Ag3Sn", "fit": 1}, "method": "One abrupt interface between two stoichiometric slabs in vacuum, at 0 K, with the film strained to the substrate. Indices are on the axes of each space group's standard setting. Each crystal was relaxed beforehand in r²SCAN+rVV10 in VASP. The learned potential PET-MAD ranked its faces and endings, and with D3 chose the arrangement, and but for magnetic metals and some other magnets set the film's thinning and inner displacements and each slab's far face, which DFT holds as they are. r²SCAN+rVV10 in our DFT code (PAW, 480 eV, dipole correction) relaxed up to 6 Å on each side of the interface, and the same atoms of each slab alone, for up to three pairs of endings. The values are those of the pair with the highest work of separation less the cost of its two cuts, which is the potential's less what the bare slabs gain in DFT.", "check_against_measurements": {"summary": "The works were compared with published values for 30 pairs. The 6 pairs of solid elements, whose values rest on estimated surface energies, were 0.27 J/m² off (root mean square), but the 24 of a metal on a carbide, nitride or boride, mostly measured as liquid drops and then raised by 28% (the median by which the solid metals' calculated surface energies exceed their liquids' measured surface tensions), were 1.3 J/m² too high on average, and their differences hardly beat predicting none (1.15 against 1.26 J/m²). The work functions of 41 faces, nearly all of elements, were 0.31 eV off, and 0.11 eV too low on average. Works between other compounds, and the distance, are unchecked. About a fifth of the library was added after this comparison: most of its magnets, ordered alloys and semimetals, every crystal of over 24 atoms, and those with Pr, Nd or a noble gas.", "properties": {"work of separation": {"bar": "missed, with an error in a change of 1.18 J/m², against a bar of 0.45 and 1.44 for predicting no change", "least_change_taken_as_resolved": "1.45 J/m²"}, "contact potential": {"bar": "missed, with an error in a change of 0.41 eV, against a bar of 0.30 and 0.82 for predicting no change", "least_change_taken_as_resolved": "0.45 eV"}}}, "warnings": ["Nothing tests how far the two crystals would react in time, or whether this interface could be grown. Other faces, endings or oxygen contents can give very different values."], "substrate": {"formula": "Au", "space_group": "Fm-3m", "lattice_lengths_A": [4.112, 4.112, 4.112], "face": "(111)", "cells_in_the_ending": 1, "outer_planes_before_relaxing": "Au, Au at 2.4 Å", "bare_work_function_eV": 5.26}, "film": {"formula": "Ag3Sn", "space_group": "Pmmn", "lattice_lengths_A": [4.764, 6.022, 5.165], "face": "(100)", "cells_in_the_ending": 1, "outer_planes_before_relaxing": "Ag₃Sn, Ag₃Sn at 2.4 Å", "on_the_relaxed_bare_face": "each element's outermost atom lies at a depth of 0.0 Å for Sn and 0.1 Å for Ag", "note": "The lattice lengths are the unstrained crystal's, and the bare levels the strained film's.", "bare_work_function_eV": 4.54}, "fit": "1 cell of Ag₃Sn(100) on 4 of Au(111), with [001] along [1-21], in 29.3 Å² and 40 atoms; the film is strained by −2.5% and −3.4% in the plane and +3.9% along its normal", "values": {"work_of_separation_J_per_m2": 2.1, "shortest_distance_across_A": 2.9, "contact_potential_eV": -0.72}, "standard_errors": {}, "definitions": {"work_of_separation_J_per_m2": "The energy to part the interface into two relaxed slabs, with the film still strained.", "shortest_distance_across_A": "The shortest distance between an atom of the substrate and one of the film.", "contact_potential_eV": "The film's work function less the substrate's, on the bare faces that join."}, "search": ["the learned potential PET-MAD, with D3's dispersion, relaxed 32 placings, and has a work of separation of 2.11 J/m² for this one", "Ag₃Sn ends, before relaxing and in one cell of its face, in Ag₃Sn, Ag₃Sn at 2.4 Å"], "other_endings": [], "bonding": "shortest distance across 2.90 Å (Sn–Au, the film's atom first); contacts within 1.17 times their covalent radii and 0.7 Å of both atoms' shortest: Sn–Au 10.2 per nm² at 2.90–2.91 Å, Ag–Au 30.7 per nm² at 2.92–2.95 Å", "structure": {"cell_A": [[0.0, 5.036, 0.0], [-5.815, 0.0, 0.0], [0.0, 0.0, 35.84]], "symbols": "Au Au Au Au Au Au Au Au Au Au Au Au Au Au Au Au Au Au Au Au Ag Ag Ag Sn Ag Ag Ag Sn Ag Ag Ag Sn Ag Ag Ag Sn Ag Ag Ag Sn", "substrate_atoms": 20, "positions_from_the_learned_potential_A": [[-2.91, 1.68, 6.89], [-2.91, 5.03, 9.32], [-1.45, 0.84, 11.69], [-2.91, 1.68, 14.07], [-2.9, 0.0, 16.46], [-4.36, 4.19, 6.89], [-4.36, 2.51, 9.32], [-2.91, 3.36, 11.69], [-4.37, 4.2, 14.07], [-4.38, 2.53, 16.46], [-5.81, 1.68, 6.89], [-5.81, 5.03, 9.32], [-4.36, 0.84, 11.69], [-0.01, 1.68, 14.07], [-0.03, 5.04, 16.46], [-1.45, 4.19, 6.89], [-1.45, 2.51, 9.32], [0.0, 3.36, 11.69], [-1.46, 4.2, 14.07], [-1.47, 2.53, 16.48], [-1.49, 0.82, 28.74], [-0.03, 3.36, 28.7], [-2.95, 3.36, 28.7], [-4.4, 0.82, 28.95], [-4.39, 2.52, 26.27], [-0.0, 0.02, 26.28], [-2.97, 0.02, 26.27], [-1.49, 2.55, 26.24], [-1.48, 0.83, 23.78], [-0.04, 3.38, 23.78], [-2.94, 3.38, 23.78], [-4.39, 0.84, 23.78], [-4.39, 2.56, 21.32], [-0.02, 0.01, 21.31], [-2.94, 0.01, 21.31], [-1.48, 2.55, 21.32], [-1.48, 0.84, 18.88], [-0.04, 3.37, 18.88], [-2.92, 3.37, 18.88], [-4.38, 0.85, 18.82]], "relaxed_positions_A": [[-2.91, 1.68, 6.89], [-2.91, 5.03, 9.32], [-1.45, 0.84, 11.69], [-2.91, 1.69, 14.06], [-2.91, -0.0, 16.44], [-4.36, 4.19, 6.89], [-4.36, 2.51, 9.32], [-2.91, 3.36, 11.69], [-4.37, 4.2, 14.05], [-4.38, 2.54, 16.44], [-5.81, 1.68, 6.89], [-5.81, 5.03, 9.32], [-4.36, 0.84, 11.69], [-0.01, 1.69, 14.06], [-0.03, 5.03, 16.44], [-1.45, 4.19, 6.89], [-1.45, 2.51, 9.32], [0.0, 3.36, 11.69], [-1.46, 4.2, 14.05], [-1.47, 2.52, 16.46], [-1.48, 0.82, 28.76], [-0.02, 3.36, 28.73], [-2.94, 3.36, 28.72], [-4.39, 0.83, 28.97], [-4.39, 2.52, 26.29], [0.0, 0.02, 26.3], [-2.96, 0.02, 26.3], [-1.48, 2.55, 26.26], [-1.48, 0.83, 23.8], [-0.03, 3.38, 23.8], [-2.93, 3.38, 23.8], [-4.39, 0.85, 23.8], [-4.39, 2.57, 21.32], [-0.02, 0.01, 21.32], [-2.94, 0.02, 21.32], [-1.48, 2.54, 21.31], [-1.47, 0.84, 18.85], [-0.03, 3.38, 18.86], [-2.92, 3.38, 18.86], [-4.38, 0.86, 18.8]], "largest_force_eV_per_A": 0.013}, "run_times": ["structure search with the learned potential PET-MAD and D3 (40 atoms): 63 s on 16 vCPUs (Intel Xeon).", "r²SCAN+rVV10 relaxation of a slab in our DFT code, 3 runs (20 to 40 atoms): 36 to 119 s each on 16 vCPUs (AMD EPYC, Intel Xeon).", "r²SCAN+rVV10 single point of a slab in our DFT code, 3 runs (20 to 40 atoms): 18 to 54 s each on 16 vCPUs (AMD EPYC, Intel Xeon)."]}